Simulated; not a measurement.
{"formula": "LaCuZn", "space_group": "P-62m", "property": "optical response and colour of a metal", "method": {"name": "r²SCAN", "program": "dft", "known_error": "In our tests on 21 metals, its reflectance near 633 nm missed the measured one by 4 percentage points in the median, but by 19 to 28 in copper, TiN and AuAl₂, and in an earlier test by 38 in VN."}, "notes": ["The spectrum is that of independent particles, without local fields or spin–orbit coupling. The free electrons' damping isn't calculated, but taken as 0.1 eV. The transitions between bands are smeared by 0.1 eV, and their lifetimes, which would smooth peaks and dips, are left out.", "A reflectance is a flat surface's at normal incidence, and the colour is that of its mirror reflection in daylight. They and ε are means over polarisations. The film is free-standing and has that mean ε, and the sunlight is AM1.5G. The sphere is far smaller than the wavelength, and a value for a range is a mean over photon energy.", "r²SCAN puts the filled d bands of Cu too high, so any transitions from them begin too low, in a true metal by some tenths of an eV. r²SCAN misplaces the f levels of La, so the transitions from or to them are unreliable.", "The lowest plasmon is taken as the first energy at which ε₁ rises through zero with an ε₂ under 2, or under 5 if that zero is sharp. The strongest peak of energy loss can lie far higher. Over 8 eV ε₁ often grazes zero, so the plasmon can be many eV wide, and another zero could have counted. Its energy hasn't been tested against measurement."], "structure": {"cell": {"a": 7.28, "c": 4.102}, "sites": [["La", "3f", 0.4189, 0, 0], ["Cu", "1a", 0, 0, 0], ["Cu", "2d", "1/3", "2/3", 0.5], ["Zn", "3g", 0.7761, 0, 0.5]], "relaxed_in": "r²SCAN", "starting_structure": "a calculated one from the Alexandria database"}, "values": {"unscreened_plasma_energy_of_free_electrons_eV": 3.77, "least_unscreened_plasma_energy_over_polarisations_eV": 3.19, "polarisation_of_plasmon_and_onset": "along c", "lowest_plasmon_eV": 11.92, "interband_onset_eV": null, "reflectance_percent": {"450 nm": 59, "550 nm": 59, "633 nm": 62, "650 nm": 62}, "permittivity_at_633_nm": {"ε1": -7.1, "ε2": 20}, "interband_ε2": {"0.5 eV": 120, "0.75 eV": 63, "1 eV": 40, "1.25 eV": 29, "1.5 eV": 20, "2 eV": 20, "3 eV": 7.7, "5 eV": 7.2}, "plasmonic_quality_−ε1/ε2_at_633_nm": 0.35, "colour_CIELAB": {"L*": 82, "a*": 1, "b*": 1, "C*": 2}, "sunlight_absorbed_by_an_opaque_piece_percent": 35, "daylight_through_a_10_nm_film_percent": 25, "width_of_hyperbolic_range_eV": 0.0, "absorption_of_a_small_sphere_in_water_um2_per_um3": {"400 to 700 nm": 21, "700 to 1350 nm": 5.1}, "mean_interband_ε2_from_800_to_2500_nm": 48}, "ground_state": {"method": "r²SCAN", "program": "dft", "energy_above_hull_meV_per_atom": 38, "magnetic_order": "none"}, "notes_on_the_results": {"notes": ["The free electrons' plasma energy is 3.77 eV (3.2 across c and 4.7 along c). The plasmon is given for light polarised along c, where the crystal conducts best. With the transitions between bands, the lowest plasmon lies at 11.92 eV, where that polarisation's ε₁ rises through zero and ε₂, with the free electrons' part, is 0.66.", "For light polarised along c, the ε₂ of the transitions between bands is already over 1 at 0.3 eV, the lowest energy that is looked at, so no onset is given. A clear window, in which it stays under 1 just above the plasmon, is looked for only where the plasmon lies under 5 eV.", "The absorption of a small sphere of it in water has no strong, clear peak between 0.5 and 5 eV, but rises to 75 μm² per μm³ by 5 eV. The sphere's plasmon needs ε₁ near −3.5 and a small ε₂.", "The remaining notes are on the crystal's structure and ground state.", "Another structure of this formula, one from Alexandria in space group Pnma, lies 31 meV per atom below the crystal."]}, "run_times": {"this_property": ["r²SCAN single point with independent-particle optics (9 atoms, 396 k-points, 155 bands, k·p interpolation between the k-points): 3.2 min on 4 vCPUs (Intel Xeon)."]}}